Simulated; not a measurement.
{"formula": "Ba2CuMn2F14", "space_group": "C2/c", "property": "electric field gradients and quadrupole couplings", "method": {"name": "r²SCAN+U (U = 3 eV on Cu and 1.7 eV on Mn)", "program": "dft", "known_error": "In our tests on 74 crystals, none a known magnet or with a U, 83 quadrupole couplings lay typically 10% from the measured ones, but small ones can be far off, and in four salts with nearly degenerate d orbitals Fe's Mössbauer splittings were mostly 1.6 to 3 times too large."}, "notes": ["The gradients are for atoms at rest. Vzz is the tensor's principal value of largest size. A coupling is the size of eQVzz/h, for the isotope's tabulated quadrupole moment Q (Stone, IAEA, INDC(NDS)-0833, 2021). A site's number counts its element's sites in the structure's order.", "The gradients are those of the magnetic state, whose order, uneven filling of the orbitals or slight distortion can give a site a gradient or an asymmetry that the structure's symmetry forbids. Where it makes a site's atoms differ, the largest is given. An NQR line leaves out the hyperfine field of that order, which would split it.", "The remaining notes are on the crystal's structure and ground state.", "In our tests on five chlorides and bromides, the gap in r²SCAN with a U was up to 1.5 eV too narrow. We have tested no fluoride, whose gap may be several eV too narrow.", "r²SCAN+U can choose the wrong magnetic order, or give one to a crystal that really has none.", "Where Cu is beyond divalent, the gap and the moments can be false: r²SCAN with a U gave both to LaCuO₃, whose films are paramagnetic metals (Wang et al., arXiv:2504.07369, 2025)."], "caution": "The crystal's structure or ground state is in some doubt; see the notes after the results.", "values": {"sites": {"Ba": {"Vzz_1e21_V_per_m2": -7.65, "asymmetry": 0.67, "isotope": "137Ba", "quadrupole_coupling_size_MHz": 43.7, "highest_NQR_line_MHz": 23.4}, "Cu": {"Vzz_1e21_V_per_m2": 16.4, "asymmetry": 0.72, "Vzz_axis": "towards a neighbouring F", "isotope": "63Cu", "quadrupole_coupling_size_MHz": 87.3, "highest_NQR_line_MHz": 47.2}, "Mn": {"Vzz_1e21_V_per_m2": 3.08, "asymmetry": 0.3, "isotope": "55Mn", "quadrupole_coupling_size_MHz": 24.6, "highest_NQR_line_MHz": 7.24}, "F1": {"Vzz_1e21_V_per_m2": 14.6, "asymmetry": 0.08}, "F2": {"Vzz_1e21_V_per_m2": 11.0, "asymmetry": 0.24}, "F3": {"Vzz_1e21_V_per_m2": 13.1, "asymmetry": 0.41}, "F4": {"Vzz_1e21_V_per_m2": 13.9, "asymmetry": 0.17}, "F5": {"Vzz_1e21_V_per_m2": 11.3, "asymmetry": 0.25}, "F6": {"Vzz_1e21_V_per_m2": 13.3, "asymmetry": 0.28}, "F7": {"Vzz_1e21_V_per_m2": 11.8, "asymmetry": 0.11}}}, "structure": {"cell": {"a": 14.008, "b": 5.175, "c": 14.969, "beta": 89.2}, "sites": [["Ba", "8f", 0.1692, 0.4446, 0.127], ["Cu", "4a", 0, 0, 0], ["Mn", "8f", 0.131, 0.4922, 0.3783], ["F", "8f", 0.0131, 0.4404, 0.8431], ["F", "8f", 0.0608, 0.0491, 0.1056], ["F", "8f", 0.0842, 0.3192, 0.4773], ["F", "8f", 0.1407, 0.2121, 0.3098], ["F", "8f", 0.1335, 0.2174, 0.9487], ["F", "8f", 0.1837, 0.3207, 0.7878], ["F", "8f", 0.2506, 0.4302, 0.4199]], "relaxed_in": "r²SCAN+U (U = 3 eV on Cu and 1.7 eV on Mn)", "starting_structure": "a calculated one from the Materials Project"}, "ground_state": {"method": "r²SCAN+U", "program": "dft", "energy_above_hull_meV_per_atom": 58, "magnetic_order": "ferrimagnetic", "kind_of_order_is_decided_in_this_method": false}, "notes_on_the_results": {"notes": ["By Löwdin's projections, Cu's d orbitals hold 9.15 electrons, and dxy + dx²−y² − (dxz + dyz)/2 − dz² is +0.74, with z along the axis of Vzz. These counts move charge from anions to cations, so they compare only between sites with like neighbours, and to about 0.03 electron. A positive imbalance makes Vzz more positive, but uneven p orbitals, which aren't counted, often outweigh it.", "The remaining notes are on the crystal's structure and ground state.", "The magnetic order is undecided, since the lowest states are too close to rank with confidence.", "The electrons with a U may settle in several states, and this is the lowest that a search found in this cell."]}, "run_times": {"this_property": ["r²SCAN+U single point with electric field gradients (38 atoms, 80 k-points, spin-polarised): 86 s on 16 vCPUs (AMD EPYC).", "r²SCAN+U single point (38 atoms, 80 k-points, spin-polarised): 1.8 min on 16 vCPUs (AMD EPYC).", "Together these used 51 vCPU-minutes."]}}